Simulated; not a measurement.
{"formula": "Pb3BiV3O12", "space_group": "Cc", "property": "relaxed structure and ground state", "method": {"name": "r²SCAN+rVV10", "program": "dft", "spin_orbit_shift_from": {"band gap": "r²SCAN+rVV10+SOC", "formation energy": "r²SCAN+rVV10+SOC"}, "in_general": "The crystal is relaxed with density functional theory in a plane-wave PAW code, using r²SCAN+rVV10, with spin. That is r²SCAN, a meta-GGA functional, with the nonlocal rVV10 term for dispersion forces. DFT starts from a learned potential's guess (PET-MAD or PET-OMat) where that lies near the starting structure, and from the starting structure too where the guess goes far. A few collinear magnetic orders are tried wherever a moment survives, and the relaxation keeps the starting symmetry unless such an order lowers it. All this is at 0 K, for perfectly ordered crystals, without zero-point energy, spin–orbit coupling or a Hubbard U.", "caveats": ["The edges weren't searched for, so the gap with spin–orbit coupling may be narrower.", "The real crystal is cubic, with Pb and Bi mixed on one site. This is an ordered model of it."]}, "values": {"volume_Å3_per_atom": 16.08, "density_g_per_cm3": 6.39, "formation_energy_eV_per_atom": -2.125, "cohesive_energy_eV_per_atom": 5.33, "band_gap_eV": 2.83, "least_direct_gap_eV": 2.94, "formation_energy_with_spin_orbit_eV_per_atom": -2.048, "band_gap_with_spin_orbit_eV": 2.6, "magnetic_order": "none"}, "structure": {"cell": {"a": 10.696, "b": 15.119, "c": 9.259, "beta": 125.28}, "sites": [["Pb", "4a", 0, -0.0017, 0], ["Pb", "4a", 0.0801, 0.4247, 0.3511], ["Pb", "4a", 0.1006, 0.2511, 0.6949], ["Bi", "4a", 0.3341, 0.1671, 0.3501], ["V", "4a", 0.2521, 0.3718, 0.1032], ["V", "4a", 0.3125, 0.0629, 0.9739], ["V", "4a", 0.4423, 0.3106, 0.7201], ["O", "4a", 0.0522, 0.1157, 0.1971], ["O", "4a", 0.0664, 0.3466, 0.9259], ["O", "4a", 0.1467, 0.0802, 0.7738], ["O", "4a", 0.2507, 0.3287, 0.5738], ["O", "4a", 0.259, 0.404, 0.2831], ["O", "4a", 0.2807, 0.0776, 0.1357], ["O", "4a", 0.3137, 0.4575, 0.0413], ["O", "4a", 0.3628, 0.2788, 0.1585], ["O", "4a", 0.3805, 0.0434, 0.4934], ["O", "4a", 0.4452, 0.134, 0.9988], ["O", "4a", 0.4797, 0.2062, 0.6793], ["O", "4a", 0.4869, 0.3216, 0.928]], "relaxed_in": "r²SCAN+rVV10", "starting_structure": "a calculated one from the Materials Project", "before_relaxation": {"space_group": "Cc", "cell": {"a": 11.003, "b": 15.57, "c": 9.503, "beta": 125.3}, "sites": [["Pb", "4a", 0, 0.0002, 0], ["Pb", "4a", 0.0864, 0.4191, 0.3472], ["Pb", "4a", 0.0964, 0.2487, 0.6815], ["Bi", "4a", 0.3428, 0.1626, 0.3451], ["V", "4a", 0.2538, 0.3735, 0.096], ["V", "4a", 0.3171, 0.0626, 0.9686], ["V", "4a", 0.4443, 0.3114, 0.7163], ["O", "4a", 0.055, 0.116, 0.1949], ["O", "4a", 0.0702, 0.3467, 0.9161], ["O", "4a", 0.1553, 0.0787, 0.7672], ["O", "4a", 0.2532, 0.3279, 0.5711], ["O", "4a", 0.2575, 0.405, 0.2728], ["O", "4a", 0.2792, 0.0784, 0.1244], ["O", "4a", 0.314, 0.4598, 0.0364], ["O", "4a", 0.3662, 0.2824, 0.1552], ["O", "4a", 0.3874, 0.0427, 0.491], ["O", "4a", 0.4486, 0.1339, 0.9962], ["O", "4a", 0.4806, 0.208, 0.675], ["O", "4a", 0.4862, 0.3248, 0.9222]]}}, "notes_on_the_results": {"notes": ["Relaxed Pb₃BiV₃O₁₂: space group Cc, 38 atoms in the primitive cell, 16.08 Å³ per atom, 6.39 g/cm³", "Neighbours: Pb1, Pb2 and Pb3 have 6 O at 2.31 to 2.77 Å. Bi has 6 O (3 at 2.17 to 2.19 and 3 at 2.57 to 2.60 Å). V1, V2 and V3 have 4 O at 1.69 to 1.74 Å [VO₄ tetrahedron]. O1, O8 and O11 have 1 V at 1.71 to 1.72 Å, 1 Pb at 2.37 to 2.41 Å and 1 Bi at 2.57 to 2.60 Å. O2, O6 and O9 have 1 V at 1.73 to 1.74 Å, 1 Bi at 2.17 to 2.19 Å (V–O–Bi 142 to 143°) and 1 Pb at 2.76 to 2.77 Å. O3 and O5 have 1 V at 1.69 to 1.70 Å and 2 Pb at 2.36 to 2.65 Å. O4, O7, O10 and O12 have 1 V at 1.69 to 1.70 Å and 2 Pb (1 at 2.31 to 2.36 and 1 at 2.65 to 2.74 Å). The shortest Pb–V distance is 3.62 Å and Bi–V 3.63 Å.", "Formation energy: −2.125 eV per atom, from fcc Pb (space group Fm-3m), rhombohedral Bi (space group R-3m), bcc V (space group Im-3m) and O₂ molecules.", "Magnetism: no moments survive from a start with parallel spins.", "Band gap (r²SCAN+rVV10): 2.83 eV, indirect, from the zone-boundary point k = (1, 0, −0.5) to a point near k = (0.02, 0.33, −0.11). The least direct gap is 2.94 eV, at a point near k = (0.03, 1, −0.43). Here k is in the reciprocal axes of the conventional cell.", "Band gap in r²SCAN+rVV10, with spin–orbit coupling: 2.60 eV, against 2.83 eV without it. The edges weren't searched for, so the gap with it may be narrower. With it the least direct gap is 2.74 eV.", "In r²SCAN+rVV10 the coupling raises the formation energy by 0.077 eV per atom, to −2.048."]}, "run_times": {"this_calculation": ["The learned potential PET-OMat, first guess at the structure, which DFT may not use (38 atoms): 11 s on 4 vCPUs (AMD EPYC).", "r²SCAN+rVV10 single point, 3 runs (38 atoms): from 8 s (16 k-points) to 23 s (3×3×3 k-mesh, spin-polarised) on 16 vCPUs (AMD EPYC), summing to 52 s.", "r²SCAN+rVV10 relaxation (38 atoms, 3×3×3 k-mesh, 7 steps): 29 s on 16 vCPUs (AMD EPYC).", "r²SCAN+rVV10 single point with band energies, 3 runs (38 atoms, 3×3×3 k-mesh): from 23 s (bands at 20 k-points) to 35 s (bands at 61 k-points) on 16 vCPUs (AMD EPYC), summing to 82 s.", "r²SCAN+rVV10+SOC single point with band energies (38 atoms, 16 k-points, bands at 14 k-points): 75 s on 16 vCPUs (AMD EPYC).", "Together these used 64 vCPU-minutes."]}}